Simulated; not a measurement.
{"formula": "Hf2MoB2", "space_group": "Immm", "property": "plasma frequency and Fermi velocity", "method": {"name": "r²SCAN", "program": "The DFT code and BoltzTraP2 26.3.1", "known_error": "In our tests on 28 metals, its plasma frequencies missed the measured ones by 13% in the median and were mostly too high, most of all in the magnets Fe and FeSn, at 1.7 and 2.6 times the measured."}, "notes": ["BoltzTraP2 interpolated the bands from 3564 irreducible k-points. The sums over the Fermi surface are at 300 K, without spin–orbit coupling. The plasma frequency is Drude's, unscreened. All electrons are taken to have one mean free path λ, which isn't calculated. Correlations that make electrons heavier are left out."], "caution": "The crystal's structure or ground state is in some doubt; see the notes after the results.", "structure": {"cell": {"a": 3.345, "b": 5.169, "c": 7.727}, "sites": [["Hf", "4i", 0, 0, 0.2851], ["Mo", "2b", 0, 0.5, 0.5], ["B", "4g", 0, 0.3244, 0]], "relaxed_in": "r²SCAN", "starting_structure": "a calculated one from the Alexandria database"}, "values": {"plasma_frequency_eV": 5.06, "rms_fermi_velocity_1e5_m_per_s": 5.78, "resistivity_times_mean_free_path_1e-16_ohm_m2": 11.8, "lowest_plasma_frequency_eV": 4.82, "highest_plasma_frequency_eV": 5.22, "resistivity_times_mean_free_path_along_best_axis_1e-16_ohm_m2": 10.2, "resistivity_times_mean_free_path_along_worst_axis_1e-16_ohm_m2": 13.7}, "ground_state": {"method": "r²SCAN", "program": "dft", "energy_above_hull_meV_per_atom": 72, "magnetic_order": "none"}, "notes_on_the_results": {"notes": ["The plasma frequency is 5.22 eV along c, 5.12 along b and 4.82 along a, with a root mean square of 5.06. On their own k-mesh, these sums have 0.39 states per eV and atom at the Fermi level.", "The resistivity times λ is 10.2 × 10⁻¹⁶ Ω m² along c, 12.1 along b and 13.7 along a, with a harmonic mean of 11.8.", "The remaining notes are on the crystal's structure and ground state.", "Another structure of this formula, one built by analogy with a form of Hf₂MoSi₂, in space group P4/mbm, lies 44 meV per atom below the crystal."]}, "run_times": {"this_property": ["r²SCAN single point with band energies, 5 runs (5 atoms, 675 k-points): from 20 s (bands at 188 k-points) to 24 s (bands at 320 k-points) on 4 vCPUs (Intel Xeon), summing to 1.9 min.", "r²SCAN single point with band energies, 3 runs (5 atoms, 675 k-points): from 7 s to 18 s (both of those: bands at 1,782 k-points) on 16 vCPUs, summing to 42 s.", "BoltzTraP2, band interpolation and Boltzmann transport, 3 runs (5 atoms): from 7 s (2 bands, 188 irreducible k-points) to 10 s (3 bands, 1,269 irreducible k-points) on 4 vCPUs (AMD EPYC), summing to 26 s.", "BoltzTraP2, band interpolation and Boltzmann transport (5 atoms, 3 bands, 3,564 irreducible k-points): 43 s on 32 vCPUs (Intel Xeon).", "Together these used 43 vCPU-minutes."]}}